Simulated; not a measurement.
{"material": "amorphous SiO₂/largely crystalline HfO₂ with an oxide layer of 50% Ba and 50% W", "family": "dipole layers between amorphous silica and largely crystalline hafnia", "design": {"dopant": "Ba", "codopant": "W", "share": 50}, "added_cations_1e14_per_cm2": {"Ba": 3.63, "W": 3.63}, "method": "Learned potentials made this structure. NEP89 quenched the two films, and PET-MAD relaxed them, and then, with every mass set to 25 u, melted the middle of the stack at 5000 K, held it at 3200 K for 4.5 ps, cooled it to 1400 K in 9 ps and then to 100 K, and relaxed it. r²SCAN at 500 eV (PAW, Γ point, dipole correction) then relaxed it for up to 12 steps, towards 0.12 eV/Å. Atoms tagged 0 stayed where the potentials put them, and those tagged 2 moved as one body. The undoped stacks' and crystalline oxides' values were calculated beforehand in the DFT code, with the same PAW files. A threshold shift is the vacuum step of a blank, which is the same stack with a layer of HfO₂, less this stack's.", "check_against_measurements": "This method missed its check: for six elements, differences between mean shifts were 0.32 V off, where 0.25 was allowed and predicting no change gives 0.44. That supports a large change's direction, and not its size. The other quantities are unchecked. No measured shift was compared for Ba. No measured shift was compared for W.", "limits": "There is no silicon channel, gate metal or fixed charge, and the layer was put at the interface by hand. The potentials have no explicit long-range electrostatics. PET-MAD's energies favour large dipoles more than r²SCAN's do, so it probably exaggerates differences between layers. The slab's free faces can set its gap. The melt's height is fixed by an assumed volume for each oxide, which the added thickness mostly repeats.", "note": "This is one small glass. Its step scatters from glass to glass by 0.6 to 1.2 V, depending on the layer, so only the mean of many is a prediction. A state's shares are as the DFT code divides it among the atoms, and another division would give other shares.", "zero_of_the_shifts": "The blank only adds HfO₂ to HfO₂, which should shift nothing, yet its vacuum step lies 0.26 ± 0.05 V from that of the stack with no layer, for an unknown cause. So the zero of these shifts is unsure by about that much, and those from the blank were mostly more negative than the measured ones.", "threshold_shift_of_all_cells_V": {"mean": -0.804, "standard_error": 0.086, "cells": 128, "mean_from_the_stack_with_no_layer": -0.54}, "r2SCAN": {"vacuum_step_hafnia_less_silica_eV": -2.366, "slab_gap_eV": 3.218, "highest_filled_state_shares": {"O": 0.96, "Si": 0.04, "Hf": 0.0, "Ba": 0.0, "W": 0.0}, "lowest_empty_state_shares": {"O": 0.38, "Si": 0.02, "Hf": 0.04, "Ba": 0.01, "W": 0.55}, "threshold_shift_V": 0.46, "largest_force_left_eV_per_angstrom": 0.106, "dopants": {"Ba": {"effective_coordination_number": 7.15, "oxygen_bond_angstrom": 2.769, "share_of_its_oxygens_on_Si": 0.42, "share_of_its_oxygens_on_Hf": 0.38}, "W": {"effective_coordination_number": 4.07, "oxygen_bond_angstrom": 1.796, "share_of_its_oxygens_on_Si": 0.29, "share_of_its_oxygens_on_Hf": 0.29}}, "Si_O_Si_bridges": 43, "oxygens_on_one_Si": 11, "O_O_bonds": 0}, "structure_from_the_learned_potentials": {"cell_angstrom": [10.5, 10.5, 30.0], "elements": "O O O O O Si O Si O O O O Si O Si O Si O Si O O O O Si O Si Si Si O Si O O O Si O Si Si O Si Si O O Si O O Si O Si O O O O O O O Si Si O O O O Si O O O O O O Si O O Si O Hf O O O O Hf Hf O O Hf O O Hf O O Hf O Hf O O O O O Hf O Hf O O O O O O O Hf O O O Hf Hf Hf O O Hf O Hf Hf O O O Hf Hf Hf O O O O O O Hf Hf Hf O O Hf O O O O O O Hf O O O Ba W O O O Ba O W W O O Ba O O Ba O O O W O O", "tags": "000101110101011001100000000101101110000000101101110011000101111110111101122221211211221121212222121122221221211221121212221111222112111211111212111111111111111111111111", "positions_angstrom": [[1.98, 3.914, 7.808], [7.871, 2.614, 7.926], [5.545, 5.747, 6.43], [5.113, 9.726, 12.163], [4.013, 0.08, 5.85], [1.623, 8.626, 12.837], [3.122, 8.056, 12.564], [9.898, 1.652, 13.597], [9.98, 6.447, 5.048], [3.159, 1.019, 12.406], [4.756, 4.007, 8.197], [8.697, 3.068, 10.495], [0.583, 4.335, 8.537], [4.745, 0.911, 10.127], [4.53, 8.57, 13.163], [0.914, 9.46, 8.787], [7.845, 2.907, 6.311], [0.971, 3.187, 11.223], [1.344, 10.019, 10.201], [8.814, 4.104, 5.79], [8.344, 1.584, 5.475], [6.611, 7.559, 8.107], [1.002, 4.284, 5.394], [5.262, 9.753, 6.466], [1.362, 9.98, 6.274], [8.335, 0.04, 5.998], [10.143, 5.045, 5.888], [10.264, 2.282, 10.537], [5.351, 8.254, 5.842], [6.834, 6.479, 9.313], [5.132, 5.391, 17.219], [2.798, 0.661, 8.101], [1.006, 1.857, 13.889], [4.695, 0.785, 11.782], [7.935, 9.042, 12.979], [9.176, 7.733, 5.686], [5.084, 4.227, 6.628], [10.095, 8.07, 6.983], [2.203, 3.553, 6.22], [0.196, 9.522, 7.339], [6.27, 3.27, 6.06], [4.989, 9.603, 8.053], [2.293, 0.902, 13.769], [9.394, 0.018, 7.253], [6.236, 3.455, 10.132], [4.899, 4.349, 9.75], [2.123, 1.965, 5.915], [1.932, 4.448, 10.995], [4.581, 9.014, 14.679], [5.417, 5.906, 9.908], [6.756, 10.362, 6.337], [8.835, 9.25, 5.069], [1.928, 5.259, 12.399], [9.63, 0.193, 14.5], [10.26, 2.956, 8.71], [2.582, 0.539, 6.502], [6.294, 7.138, 6.56], [2.96, 9.71, 10.134], [7.734, 7.048, 5.879], [8.223, 6.263, 13.071], [7.734, 5.157, 8.94], [3.217, 1.464, 16.678], [10.499, 5.374, 14.931], [3.528, 4.157, 10.598], [0.669, 0.964, 10.145], [10.331, 5.324, 7.491], [0.835, 7.436, 13.555], [1.138, 5.228, 9.804], [7.702, 3.519, 9.294], [0.06, 8.725, 16.429], [3.7, 4.014, 5.812], [3.941, 10.453, 9.063], [0.11, 2.458, 19.232], [1.819, 7.304, 23.424], [5.317, 0.621, 24.952], [0.069, 0.935, 23.126], [5.316, 3.428, 24.89], [9.262, 0.645, 17.557], [8.82, 2.054, 23.419], [5.174, 0.969, 19.15], [0.482, 7.807, 19.089], [1.817, 0.622, 24.947], [1.739, 6.196, 19.555], [3.252, 1.135, 15.078], [5.32, 8.681, 24.898], [5.32, 7.305, 23.429], [5.32, 7.4, 21.28], [3.067, 10.207, 19.766], [3.57, 9.97, 24.524], [6.884, 7.191, 19.14], [0.07, 9.972, 24.522], [5.301, 4.75, 21.078], [3.568, 0.936, 23.132], [8.819, 5.869, 24.949], [5.314, 5.868, 24.952], [7.073, 8.713, 22.947], [3.127, 4.932, 16.671], [0.068, 6.188, 23.13], [10.404, 8.656, 20.728], [6.63, 4.314, 19.043], [1.817, 5.868, 24.945], [3.568, 6.188, 23.129], [1.815, 3.428, 24.885], [7.068, 6.189, 23.137], [1.831, 2.309, 21.248], [3.562, 3.458, 22.935], [0.066, 4.717, 24.514], [5.248, 2.169, 21.25], [0.068, 8.708, 22.944], [6.19, 2.15, 17.485], [3.56, 3.657, 20.83], [3.565, 4.718, 24.516], [5.317, 2.054, 23.423], [8.547, 9.695, 20.076], [1.909, 4.854, 21.144], [7.07, 9.971, 24.528], [7.111, 1.577, 19.652], [1.817, 2.053, 23.416], [7.093, 8.397, 20.661], [1.822, 8.679, 24.893], [8.817, 3.43, 24.888], [0.064, 3.459, 22.931], [1.791, 1.207, 19.414], [5.311, 5.942, 19.4], [0.195, 3.711, 20.837], [7.839, 9.198, 16.131], [7.067, 3.462, 22.937], [7.069, 0.939, 23.138], [8.82, 8.68, 24.901], [3.477, 4.883, 19.167], [3.602, 2.216, 19.369], [7.067, 4.719, 24.521], [6.844, 3.308, 20.779], [3.725, 8.652, 20.755], [8.838, 7.484, 21.336], [8.823, 0.622, 24.949], [9.067, 1.075, 19.545], [1.847, 7.726, 21.25], [1.59, 5.728, 17.597], [5.562, 9.757, 20.171], [10.346, 5.266, 19.742], [3.577, 8.712, 22.942], [3.636, 7.399, 19.196], [8.82, 7.308, 23.429], [2.418, 4.243, 14.887], [1.775, 9.853, 13.919], [3.513, 3.009, 16.929], [2.776, 8.76, 16.661], [1.519, 5.705, 14.187], [9.689, 1.528, 12.012], [0.322, 0.089, 20.274], [4.369, 0.446, 17.315], [9.422, 6.32, 17.392], [2.706, 6.602, 15.336], [9.383, 9.991, 16.153], [7.348, 7.563, 12.345], [1.845, 0.941, 17.382], [8.83, 2.571, 14.3], [6.121, 0.619, 14.905], [5.824, 3.58, 15.213], [5.607, 7.304, 12.876], [7.241, 3.704, 12.839], [0.884, 9.165, 11.507], [5.687, 1.717, 12.584], [7.958, 4.333, 16.684], [6.305, 3.85, 16.891], [7.53, 7.376, 10.498], [8.848, 2.596, 21.18]]}, "structure_after_r2SCAN": {"cell_angstrom": [10.5, 10.5, 30.0], "elements": "O O O O O Si O Si O O O O Si O Si O Si O Si O O O O Si O Si Si Si O Si O O O Si O Si Si O Si Si O O Si O O Si O Si O O O O O O O Si Si O O O O Si O O O O O O Si O O Si O Hf O O O O Hf Hf O O Hf O O Hf O O Hf O Hf O O O O O Hf O Hf O O O O O O O Hf O O O Hf Hf Hf O O Hf O Hf Hf O O O Hf Hf Hf O O O O O O Hf Hf Hf O O Hf O O O O O O Hf O O O Ba W O O O Ba O W W O O Ba O O Ba O O O W O O", "tags": "000101110101011001100000000101101110000000101101110011000101111110111101122221211211221121212222121122221221211221121212221111222112111211111212111111111111111111111111", "positions_angstrom": [[1.98, 3.914, 7.808], [7.871, 2.614, 7.926], [5.545, 5.747, 6.43], [5.174, 9.813, 12.089], [4.013, 0.08, 5.85], [1.795, 8.669, 12.809], [3.262, 8.05, 12.471], [10.021, 1.467, 13.548], [9.98, 6.447, 5.048], [3.28, 1.191, 12.248], [4.756, 4.007, 8.197], [8.723, 3.097, 10.458], [0.583, 4.335, 8.537], [4.816, 0.961, 10.031], [4.668, 8.597, 13.049], [0.914, 9.46, 8.787], [7.845, 2.907, 6.311], [1.003, 3.207, 11.19], [1.379, 10.034, 10.184], [8.814, 4.104, 5.79], [8.344, 1.584, 5.475], [6.611, 7.559, 8.107], [1.002, 4.284, 5.394], [5.262, 9.753, 6.466], [1.362, 9.98, 6.274], [8.335, 0.04, 5.998], [10.143, 5.045, 5.888], [10.296, 2.312, 10.48], [5.351, 8.254, 5.842], [6.871, 6.473, 9.284], [5.438, 5.432, 17.009], [2.798, 0.661, 8.101], [1.112, 1.832, 13.796], [4.818, 0.879, 11.681], [7.997, 9.103, 12.862], [9.176, 7.733, 5.686], [5.084, 4.227, 6.628], [10.095, 8.07, 6.983], [2.203, 3.553, 6.22], [0.196, 9.522, 7.339], [6.27, 3.27, 6.06], [4.989, 9.603, 8.053], [2.482, 0.998, 13.637], [9.394, 0.018, 7.253], [6.267, 3.482, 10.132], [4.933, 4.369, 9.741], [2.123, 1.965, 5.915], [1.968, 4.461, 10.949], [4.807, 8.987, 14.574], [5.457, 5.923, 9.895], [6.756, 10.362, 6.337], [8.835, 9.25, 5.069], [1.988, 5.291, 12.348], [9.986, -0.104, 14.215], [10.26, 2.956, 8.71], [2.582, 0.539, 6.502], [6.294, 7.138, 6.56], [2.998, 9.747, 10.124], [7.734, 7.048, 5.879], [8.344, 6.3, 13.082], [7.75, 5.152, 8.878], [3.568, 1.545, 16.463], [10.642, 5.408, 14.834], [3.553, 4.171, 10.571], [0.681, 0.967, 10.147], [10.331, 5.324, 7.491], [1.034, 7.516, 13.62], [1.138, 5.246, 9.789], [7.706, 3.532, 9.27], [0.375, 8.696, 16.339], [3.7, 4.014, 5.812], [3.966, 10.477, 9.039], [0.434, 2.462, 18.992], [2.146, 7.315, 23.187], [5.643, 0.632, 24.714], [0.395, 0.945, 22.888], [5.642, 3.439, 24.652], [9.571, 0.612, 17.308], [9.146, 2.065, 23.182], [5.529, 0.987, 18.877], [0.772, 7.797, 18.898], [2.143, 0.632, 24.71], [2.012, 6.192, 19.368], [3.522, 1.28, 14.862], [5.647, 8.692, 24.661], [5.647, 7.316, 23.191], [5.644, 7.414, 21.043], [3.345, 10.166, 19.484], [3.896, 9.98, 24.286], [7.209, 7.192, 18.904], [0.397, 9.982, 24.284], [5.626, 4.76, 20.841], [3.895, 0.946, 22.894], [9.146, 5.879, 24.712], [5.641, 5.878, 24.714], [7.4, 8.724, 22.709], [3.401, 4.967, 16.542], [0.395, 6.198, 22.892], [10.707, 8.68, 20.506], [6.936, 4.302, 18.799], [2.144, 5.878, 24.708], [3.895, 6.199, 22.892], [2.142, 3.439, 24.647], [7.395, 6.2, 22.899], [2.164, 2.299, 21.015], [3.889, 3.468, 22.697], [0.393, 4.728, 24.277], [5.587, 2.183, 21.022], [0.395, 8.719, 22.706], [6.553, 2.129, 17.229], [3.892, 3.658, 20.592], [3.891, 4.729, 24.278], [5.644, 2.064, 23.185], [8.864, 9.705, 19.839], [2.226, 4.835, 20.92], [7.397, 9.982, 24.29], [7.444, 1.587, 19.42], [2.144, 2.064, 23.178], [7.409, 8.411, 20.417], [2.149, 8.69, 24.656], [9.144, 3.44, 24.651], [0.39, 3.47, 22.694], [2.122, 1.207, 19.192], [5.632, 5.942, 19.154], [0.505, 3.691, 20.606], [8.168, 9.06, 15.985], [7.393, 3.473, 22.699], [7.396, 0.95, 22.901], [9.147, 8.691, 24.664], [3.782, 4.88, 18.935], [3.949, 2.2, 19.15], [7.394, 4.729, 24.283], [7.176, 3.313, 20.537], [4.043, 8.65, 20.498], [9.144, 7.499, 21.106], [9.15, 0.633, 24.712], [9.393, 1.076, 19.277], [2.169, 7.73, 21.03], [1.813, 5.662, 17.45], [5.868, 9.757, 19.895], [10.613, 5.276, 19.591], [3.904, 8.722, 22.704], [3.946, 7.389, 18.961], [9.147, 7.318, 23.192], [2.516, 4.236, 14.858], [2.101, 9.916, 13.83], [3.982, 3.063, 16.74], [3.092, 8.799, 16.517], [1.686, 5.728, 14.135], [9.694, 1.616, 11.987], [0.633, 0.099, 20.029], [4.69, 0.475, 17.061], [9.625, 6.317, 17.249], [2.991, 6.583, 15.223], [9.682, 9.903, 15.946], [7.488, 7.571, 12.279], [2.186, 1.057, 17.166], [8.86, 2.133, 14.408], [6.438, 0.583, 14.675], [6.032, 3.601, 14.97], [5.735, 7.337, 12.72], [7.59, 3.648, 12.8], [0.966, 9.192, 11.525], [5.868, 1.772, 12.454], [8.172, 4.38, 16.374], [6.545, 3.844, 16.635], [7.656, 7.328, 10.446], [9.173, 2.583, 20.957]]}, "run_times": ["melt and quench of 2 cells with the learned potential PET-MAD, 64 runs (168 atoms): 2,217 to 6,016 s each on 4 vCPUs (AMD EPYC, Intel Xeon).", "r²SCAN relaxation, 128 runs (168 atoms): 144 to 1,282 s each on 16 vCPUs (AMD EPYC, Intel Xeon).", "HSE06 single point, 4 runs (168 atoms): 447 to 1,241 s each on 16 vCPUs (AMD EPYC, Intel Xeon)."]}